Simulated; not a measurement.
{"material": "amorphous Zr₆₃Si₂₉Hf₈ oxide", "nominal_atomic_percent": {"Hf": 2.67, "O": 66.67, "Si": 9.67, "Zr": 21.0}, "how_its_cells_were_made": "The learned potential PET-MAD-S 1.6 cooled 6 melts of about 100 atoms (starting temperature 3900 to 4500 K) at 85 to 98 K/ps, with its pressure corrected to DFT's, to 45% of their starting temperature, and then to 300 K in a few ps. VASP, in r²SCAN+rVV10 without spin, then relaxed each glass's atoms and volume at 0 K. Springs kept the hot anions from pairing. So fast a quench leaves more disorder than a real glass has, and the composition may really crystallise or unmix.", "cell": "Number 1 of 6. One cell's values scatter about the glass's.", "atoms_in_the_cell": {"Hf": 3, "O": 68, "Si": 10, "Zr": 21}, "structure": {"method": "A learned potential's quench, last relaxed in r²SCAN+rVV10 by our DFT code.", "cubic_cell_side_angstrom": 10.905, "positions_angstrom": {"Hf": [[8.25, 9.78, 10.05], [8.13, 2.68, 8.8], [3.64, 8.03, 3.84]], "O": [[10.02, 8.7, 9.94], [9.38, 6.06, 10.57], [4.94, 1.67, 2.44], [8.79, 0.16, 6.61], [2.25, 5.0, 3.02], [7.13, 4.37, 4.84], [8.83, 2.86, 6.71], [0.72, 1.05, 0.15], [9.96, 8.77, 6.17], [7.41, 7.97, 10.6], [10.16, 2.3, 9.07], [6.37, 10.32, 10.84], [10.76, 5.54, 3.44], [10.46, 8.12, 3.18], [3.98, 6.31, 7.35], [4.64, 8.62, 6.1], [5.22, 0.08, 5.19], [7.82, 0.73, 9.27], [9.06, 10.61, 3.73], [0.9, 6.54, 1.21], [8.82, 6.81, 1.97], [0.3, 0.25, 4.97], [4.47, 1.69, 10.7], [0.89, 10.05, 8.86], [4.97, 4.05, 3.69], [9.27, 1.41, 1.63], [8.77, 6.6, 4.74], [0.31, 4.72, 9.05], [1.85, 7.38, 4.56], [3.26, 8.75, 8.36], [1.39, 1.5, 7.0], [1.51, 9.31, 6.46], [1.75, 4.07, 7.13], [6.44, 5.4, 9.87], [3.25, 4.58, 5.48], [4.94, 9.43, 2.85], [3.45, 3.53, 1.11], [0.36, 3.94, 1.32], [6.12, 2.7, 9.08], [7.53, 1.77, 4.17], [3.52, 3.83, 8.76], [9.62, 6.85, 8.11], [1.35, 6.66, 7.06], [4.21, 8.78, 10.89], [2.54, 9.83, 3.93], [8.45, 3.44, 10.66], [5.87, 10.46, 7.66], [5.97, 6.61, 1.56], [10.5, 4.9, 6.17], [2.77, 1.59, 4.86], [5.88, 4.1, 1.2], [9.11, 9.72, 1.15], [5.26, 3.29, 6.54], [3.4, 7.23, 2.05], [0.12, 2.65, 5.13], [5.69, 7.92, 8.46], [1.3, 7.17, 9.54], [1.45, 9.29, 0.72], [2.77, 0.72, 1.68], [3.81, 1.08, 8.11], [0.33, 10.72, 2.42], [4.79, 6.49, 4.14], [3.51, 5.82, 10.41], [7.2, 9.18, 5.73], [8.2, 4.25, 2.34], [6.82, 6.02, 6.88], [8.66, 4.71, 8.36], [8.19, 8.98, 8.14]], "Si": [[4.36, 7.87, 7.59], [8.55, 9.47, 6.62], [9.6, 6.74, 3.42], [1.34, 10.87, 1.14], [9.85, 5.58, 9.1], [5.79, 9.86, 6.19], [1.23, 1.49, 5.35], [0.89, 5.2, 2.18], [3.85, 1.96, 1.24], [9.58, 10.85, 2.25]], "Zr": [[2.3, 5.56, 8.55], [0.32, 8.26, 7.99], [10.86, 3.21, 7.37], [7.28, 6.87, 8.71], [9.16, 1.31, 5.07], [6.73, 3.2, 3.12], [3.47, 2.8, 6.96], [4.89, 4.01, 10.21], [5.64, 0.69, 9.3], [2.64, 7.61, 0.15], [0.63, 9.19, 4.6], [1.45, 5.46, 5.33], [5.76, 8.61, 1.04], [10.25, 2.57, 0.31], [5.25, 5.08, 5.61], [4.05, 0.27, 3.65], [10.25, 7.85, 0.76], [2.35, 10.52, 7.81], [4.31, 5.26, 2.3], [8.47, 5.09, 6.07], [7.59, 5.39, 0.85]]}}, "density": {"method": "The volume that VASP's r²SCAN+rVV10 gave after the learned potential's quench.", "known_error": "It was 4% from the measured density (root mean square) in 45 oxide glasses and dense films.", "g_per_cm3": 4.89}, "thermal_conductivity": {"method": "Calculated by the harmonic theory of Allen and Feldman, in r²SCAN+rVV10 without spin, by our plane-wave PAW DFT code. That relaxed the cell's atoms again at its volume, to 0.003 eV/Å, and found its force constants by perturbation theory, at 500 eV and Γ. They were interpolated to 4×4×4 wavevectors, with the long-ranged forces of the Born charges. A mode's diffusivity sums its couplings to the others by the heat flux, and we gave that sum's delta function a Gaussian's standard deviation of 1.2 meV, which is four spacings of the lower half of the modes. The modes have Bose–Einstein statistics, and the structure is frozen at every temperature. Anharmonicity, the long free paths of sound waves, any electrons' heat and a film's interfaces are left out.", "known_error": "It usually reads low, and it failed its check on films. For about 55 bulk oxide glasses at room temperature, it gave a median 0.8 of the measured value, and 0.65 to 1.1 for eight in ten. About a quarter of those were measured as diffusivities, which we multiplied by our own heat capacities. For 19 oxide and nitride films the median was 0.8 too, but that range was 0.5 to 1.6, and it predicted the changes between one laboratory's films no better than assuming none. In–Zn and In–Ga–Zn oxides read 0.45 to 0.75, and no oxide of Hf or Zr could be checked. Other temperatures are nearly unchecked, and the cold values can be much lower still, as Si₃N₄'s was at 100 K.", "at_300_k_w_per_m_k": 0.842, "along_x_y_and_z_at_300_k_w_per_m_k": [0.832, 0.901, 0.794], "by_temperature_w_per_m_k": {"100 K": 0.409, "150 K": 0.578, "200 K": 0.697, "250 K": 0.782, "300 K": 0.842, "400 K": 0.92, "500 K": 0.964, "600 K": 0.992}}, "dielectric_response": {"method": "Perturbation theory in r²SCAN+rVV10 by our DFT code, on a shifted 2×2×2 mesh, with the ions' part from the harmonic modes at Γ. One soft mode can dominate that part in a cell.", "known_error": "These weren't themselves checked against measurements. In 356 oxide cells both constants were a median 2% above those of a method in VASP, whose static constant erred by about 25% against measured oxides. That one was 1.6 to 1.8 times too high for five of nine films with much La or Zr, and only 0.4 to 0.6 of the four highest measured constants, those of Nb₂O₅, SrTa₂O₆, LaLuO₃ and a bismuth borate.", "electronic_dielectric_constant": 3.9, "static_dielectric_constant": 16.0, "mean_born_charges_e": {"Hf": 4.81, "O": -2.27, "Si": 3.49, "Zr": 5.01}}, "run_times": ["r²SCAN+rVV10 relaxation, perturbation theory with a field and Allen–Feldman sums in our DFT code (102 atoms): 608 s on 16 vCPUs (AMD EPYC)."]}